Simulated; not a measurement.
{"formula": "La2IrAu", "space_group": "P2_1/m", "property": "plasma frequency and Fermi velocity", "method": {"name": "r²SCAN", "program": "The DFT code and BoltzTraP2 26.3.1", "known_error": "In our tests on 28 metals, its plasma frequencies missed the measured ones by 13% in the median and were mostly too high, most of all in the magnets Fe and FeSn, at 1.7 and 2.6 times the measured."}, "notes": ["BoltzTraP2 interpolated the bands from 5488 irreducible k-points. The sums over the Fermi surface are at 300 K, without spin–orbit coupling. The plasma frequency is Drude's, unscreened. All electrons are taken to have one mean free path λ, which isn't calculated. Correlations that make electrons heavier are left out."], "structure": {"cell": {"a": 6.307, "b": 4.293, "c": 8.227, "beta": 110.56}, "sites": [["La", "2e", 0.2202, 0.25, 0.4485], ["La", "2e", 0.2281, 0.25, 0.9144], ["Ir", "2e", 0.7, 0.25, 0.2929], ["Au", "2e", 0.6732, 0.25, 0.7917]], "relaxed_in": "r²SCAN", "starting_structure": "a calculated one from the Open Quantum Materials Database"}, "values": {"plasma_frequency_eV": 3.79, "rms_fermi_velocity_1e5_m_per_s": 4.54, "resistivity_times_mean_free_path_1e-16_ohm_m2": 16.9, "lowest_plasma_frequency_eV": 3.38, "highest_plasma_frequency_eV": 4.1, "resistivity_times_mean_free_path_along_best_axis_1e-16_ohm_m2": 14.1, "resistivity_times_mean_free_path_along_worst_axis_1e-16_ohm_m2": 20.9}, "ground_state": {"method": "r²SCAN", "program": "dft", "energy_above_hull_meV_per_atom": 21, "magnetic_order": "none"}, "notes_on_the_results": {"notes": ["The plasma frequency is 4.10 eV along a, 3.86 along b and 3.38 normal to the ab plane, with a root mean square of 3.79. On their own k-mesh, these sums have 0.69 states per eV and atom at the Fermi level.", "The resistivity times λ is 14.1 × 10⁻¹⁶ Ω m² along a, 16.9 along b and 20.9 normal to the ab plane, with a harmonic mean of 16.9.", "The remaining notes are on the crystal's structure and ground state.", "The crystal lies 21 meV per atom above another structure of this formula, one from our own calculations in space group C2/m."]}, "run_times": {"this_property": ["r²SCAN single point with band energies, 13 runs (8 atoms, 240 k-points): from 11 s (bands at 104 k-points) to 46 s (bands at 1,372 k-points) on 16 vCPUs (AMD EPYC), summing to 6.0 min.", "BoltzTraP2, band interpolation and Boltzmann transport, 4 runs (8 atoms, 5 bands): from 5 s (104 irreducible k-points) to 29 s (1,958 irreducible k-points) on 4 vCPUs (Intel Xeon), summing to 45 s.", "BoltzTraP2, band interpolation and Boltzmann transport (8 atoms, 5 bands, 5,488 irreducible k-points): 1.7 min on 32 vCPUs (AMD EPYC).", "Together these used 2.5 vCPU-hours."]}}